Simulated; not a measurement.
{"material": "amorphous SiO₂/largely crystalline HfO₂ with an oxide layer of 75% Li and 25% Th", "family": "dipole layers between amorphous silica and largely crystalline hafnia", "design": {"dopant": "Th", "codopant": "Li", "share": 75}, "added_cations_1e14_per_cm2": {"Li": 5.44, "Th": 1.81}, "method": "Learned potentials made this structure. NEP89 quenched the two films, and PET-MAD relaxed them, and then, with every mass set to 25 u, melted the middle of the stack at 5000 K, held it at 3200 K for 4.5 ps, cooled it to 1400 K in 9 ps and then to 100 K, and relaxed it. r²SCAN at 500 eV (PAW, Γ point, dipole correction) then relaxed it for up to 12 steps, towards 0.12 eV/Å. Atoms tagged 0 stayed where the potentials put them, and those tagged 2 moved as one body. The undoped stacks' and crystalline oxides' values were calculated beforehand in the DFT code, with the same PAW files. A threshold shift is the vacuum step of a blank, which is the same stack with a layer of HfO₂, less this stack's.", "check_against_measurements": "This method missed its check: for six elements, differences between mean shifts were 0.32 V off, where 0.25 was allowed and predicting no change gives 0.44. That supports a large change's direction, and not its size. The other quantities are unchecked. No measured shift was compared for Li. No measured shift was compared for Th.", "limits": "There is no silicon channel, gate metal or fixed charge, and the layer was put at the interface by hand. The potentials have no explicit long-range electrostatics. PET-MAD's energies favour large dipoles more than r²SCAN's do, so it probably exaggerates differences between layers. The slab's free faces can set its gap. The melt's height is fixed by an assumed volume for each oxide, which the added thickness mostly repeats.", "note": "This is one small glass. Its step scatters from glass to glass by 0.6 to 1.2 V, depending on the layer, so only the mean of many is a prediction. A state's shares are as the DFT code divides it among the atoms, and another division would give other shares.", "zero_of_the_shifts": "The blank only adds HfO₂ to HfO₂, which should shift nothing, yet its vacuum step lies 0.26 ± 0.05 V from that of the stack with no layer, for an unknown cause. So the zero of these shifts is unsure by about that much, and those from the blank were mostly more negative than the measured ones.", "threshold_shift_of_all_cells_V": {"mean": -0.895, "standard_error": 0.072, "cells": 128, "mean_from_the_stack_with_no_layer": -0.631}, "r2SCAN": {"vacuum_step_hafnia_less_silica_eV": -0.03, "slab_gap_eV": 4.182, "highest_filled_state_shares": {"O": 0.95, "Si": 0.0, "Hf": 0.04, "Li": 0.0, "Th": 0.0}, "lowest_empty_state_shares": {"O": 0.68, "Si": 0.23, "Hf": 0.02, "Li": 0.05, "Th": 0.02}, "threshold_shift_V": -1.647, "largest_force_left_eV_per_angstrom": 0.286, "dopants": {"Li": {"effective_coordination_number": 2.85, "oxygen_bond_angstrom": 1.939, "share_of_its_oxygens_on_Si": 0.67, "share_of_its_oxygens_on_Hf": 0.44}, "Th": {"effective_coordination_number": 6.15, "oxygen_bond_angstrom": 2.387, "share_of_its_oxygens_on_Si": 0.5, "share_of_its_oxygens_on_Hf": 0.71}}, "Si_O_Si_bridges": 42, "oxygens_on_one_Si": 12, "O_O_bonds": 0}, "structure_from_the_learned_potentials": {"cell_angstrom": [10.5, 10.5, 28.0], "elements": "O O O O Si O O Si Si Si O O Si O O O O Si Si O O O O O Si Si O Si O O O O O Si Si Si O Si Si Si Si O O O O O O Si O O O O O O O O O O Si Si Si O O Si O O Si O O O Si O O O Hf O O Hf O O O Hf O O Hf O Hf Hf O O O O Hf Hf Hf O O O Hf Hf O O O O O O O Hf Hf Hf Hf O O Hf Hf O O O O Hf O O Hf Hf O Hf O Hf O O O Hf O O O O O O Hf O O O O O O O Li Li O Th O Th O Li Li O O Li Li", "tags": "010010111110011101101110100110101000000001110010011010100001000001101110212112121222212221121112211222222211111112221111121121121212121222221211111111111111111", "positions_angstrom": [[6.782, 2.084, 7.553], [10.392, 7.363, 10.209], [2.41, 1.189, 8.35], [6.141, 0.869, 5.314], [1.474, 5.919, 12.568], [6.708, 7.78, 6.582], [4.942, 4.773, 12.215], [0.161, 0.823, 11.534], [9.123, 5.186, 11.751], [5.548, 8.735, 12.992], [4.994, 2.13, 12.108], [4.824, 8.987, 5.434], [7.979, 6.825, 7.0], [2.654, 3.368, 12.537], [4.782, 6.094, 9.935], [0.306, 4.955, 11.851], [10.348, 5.186, 8.235], [2.491, 0.435, 9.756], [9.571, 6.43, 9.216], [9.706, 1.882, 7.956], [1.462, 1.29, 10.673], [10.279, 0.544, 14.901], [8.716, 5.393, 10.196], [5.014, 4.557, 7.75], [5.252, 0.782, 11.193], [10.426, 5.354, 6.62], [1.465, 5.712, 6.168], [8.997, 2.64, 13.309], [2.064, 9.375, 9.472], [2.702, 5.34, 8.446], [10.291, 2.148, 12.354], [10.083, 3.88, 6.063], [7.938, 1.496, 13.646], [9.359, 0.531, 8.79], [7.016, 2.098, 5.94], [4.957, 0.007, 6.042], [5.346, 5.989, 5.492], [6.513, 0.741, 8.41], [1.21, 9.049, 8.074], [5.143, 7.518, 6.102], [9.977, 2.309, 6.409], [5.323, 7.415, 12.042], [0.661, 10.183, 12.573], [8.363, 3.821, 12.31], [9.336, 6.486, 6.124], [7.905, 10.429, 8.429], [3.844, 0.332, 10.56], [2.366, 6.455, 7.319], [0.948, 1.643, 6.074], [5.809, 10.074, 12.072], [6.178, 1.152, 9.934], [7.331, 5.355, 7.189], [8.538, 6.378, 12.645], [8.602, 1.874, 5.6], [3.888, 3.646, 10.122], [1.222, 7.476, 7.864], [6.362, 3.542, 5.54], [3.753, 7.246, 6.965], [2.174, 0.802, 6.754], [4.459, 6.199, 11.52], [5.979, 4.816, 6.47], [10.334, 9.829, 8.349], [5.356, 10.391, 7.639], [4.13, 4.898, 9.067], [1.809, 9.721, 6.726], [2.824, 6.205, 11.655], [4.036, 3.441, 11.765], [3.577, 0.885, 5.934], [9.5, 0.57, 10.43], [1.694, 5.5, 14.111], [1.068, 10.388, 14.23], [8.545, 7.534, 8.32], [7.618, 5.927, 20.86], [4.844, 2.638, 15.956], [2.366, 7.046, 21.157], [2.5, 7.299, 19.014], [4.171, 0.013, 17.455], [9.368, 1.795, 21.158], [1.869, 9.707, 18.512], [7.616, 8.453, 20.668], [9.442, 8.459, 14.428], [4.116, 4.462, 22.257], [4.108, 3.206, 20.674], [5.867, 8.419, 22.62], [2.366, 1.797, 21.158], [1.054, 7.175, 16.822], [5.868, 7.045, 21.152], [4.116, 9.712, 22.255], [2.369, 5.612, 22.686], [2.612, 4.748, 18.822], [0.705, 2.139, 16.955], [0.613, 8.453, 20.67], [7.686, 8.522, 18.312], [5.791, 1.242, 17.194], [7.914, 3.324, 18.567], [5.87, 5.611, 22.68], [0.615, 3.203, 20.675], [7.67, 7.869, 16.435], [0.511, 0.725, 18.346], [5.868, 1.795, 21.156], [9.367, 3.168, 22.628], [2.364, 8.419, 22.626], [5.867, 0.359, 22.683], [2.368, 0.361, 22.684], [4.116, 0.68, 20.864], [7.616, 3.203, 20.672], [5.792, 8.017, 18.822], [0.516, 7.233, 14.864], [5.922, 4.298, 16.29], [2.748, 6.023, 17.297], [3.892, 8.862, 18.588], [6.767, 5.217, 14.734], [4.189, 8.835, 13.811], [0.616, 9.708, 22.255], [7.617, 9.707, 22.253], [9.368, 0.358, 22.685], [3.663, 8.077, 16.735], [7.266, 10.317, 17.399], [9.6, 5.971, 15.272], [0.97, 3.649, 18.499], [9.252, 7.308, 19.03], [7.618, 0.678, 20.866], [3.699, 9.714, 15.515], [7.976, 6.822, 14.706], [9.366, 8.416, 22.623], [0.533, 8.122, 18.511], [4.299, 5.369, 16.376], [7.618, 4.461, 22.253], [2.001, 1.921, 19.095], [9.366, 5.61, 22.682], [1.5, 4.542, 16.61], [0.618, 4.46, 22.259], [5.582, 0.132, 15.243], [5.866, 3.17, 22.624], [6.019, 1.955, 19.023], [0.618, 0.676, 20.865], [0.619, 5.925, 20.866], [2.366, 3.17, 22.63], [9.369, 7.044, 21.153], [4.108, 8.455, 20.67], [6.434, 4.658, 18.176], [4.116, 5.929, 20.865], [9.414, 1.754, 19.07], [7.352, 2.616, 16.737], [2.415, 0.829, 14.541], [1.662, 9.046, 14.919], [9.632, 7.89, 12.065], [1.188, 3.268, 11.366], [9.595, 4.336, 18.454], [8.084, 10.186, 15.18], [9.794, 9.582, 17.872], [1.367, 3.13, 14.991], [0.847, 7.39, 12.745], [5.138, 1.698, 14.299], [1.411, 8.045, 10.939], [6.907, 8.518, 13.819], [9.781, 3.346, 14.504], [6.717, 4.646, 12.982], [4.455, 4.222, 19.181]]}, "structure_after_r2SCAN": {"cell_angstrom": [10.5, 10.5, 28.0], "elements": "O O O O Si O O Si Si Si O O Si O O O O Si Si O O O O O Si Si O Si O O O O O Si Si Si O Si Si Si Si O O O O O O Si O O O O O O O O O O Si Si Si O O Si O O Si O O O Si O O O Hf O O Hf O O O Hf O O Hf O Hf Hf O O O O Hf Hf Hf O O O Hf Hf O O O O O O O Hf Hf Hf Hf O O Hf Hf O O O O Hf O O Hf Hf O Hf O Hf O O O Hf O O O O O O Hf O O O O O O O Li Li O Th O Th O Li Li O O Li Li", "tags": "010010111110011101101110100110101000000001110010011010100001000001101110212112121222212221121112211222222211111112221111121121121212121222221211111111111111111", "positions_angstrom": [[6.782, 2.084, 7.553], [10.45, 7.422, 10.138], [2.41, 1.189, 8.35], [6.141, 0.869, 5.314], [1.464, 6.218, 12.54], [6.708, 7.78, 6.582], [4.917, 4.953, 12.2], [0.074, 0.992, 11.495], [9.133, 5.467, 11.822], [5.555, 8.934, 12.956], [5.059, 2.288, 12.088], [4.824, 8.987, 5.434], [7.979, 6.825, 7.0], [2.685, 3.529, 12.563], [4.762, 6.15, 9.894], [0.304, 5.215, 11.901], [10.348, 5.186, 8.235], [2.44, 0.496, 9.783], [9.592, 6.463, 9.221], [9.706, 1.882, 7.956], [1.378, 1.395, 10.613], [10.225, 0.781, 14.919], [8.731, 5.49, 10.246], [5.014, 4.557, 7.75], [5.222, 0.929, 11.171], [10.426, 5.354, 6.62], [1.465, 5.712, 6.168], [9.134, 2.949, 13.395], [2.067, 9.421, 9.474], [2.702, 5.34, 8.446], [10.074, 2.355, 12.135], [10.083, 3.88, 6.063], [7.965, 1.959, 13.898], [9.359, 0.531, 8.79], [7.016, 2.098, 5.94], [4.957, 0.007, 6.042], [5.346, 5.989, 5.492], [6.513, 0.741, 8.41], [1.21, 9.049, 8.074], [5.143, 7.518, 6.102], [9.977, 2.309, 6.409], [5.281, 7.596, 12.02], [0.602, 10.456, 12.61], [8.395, 4.17, 12.53], [9.336, 6.486, 6.124], [7.905, 10.429, 8.429], [3.778, 0.486, 10.624], [2.366, 6.455, 7.319], [0.948, 1.643, 6.074], [5.855, 10.229, 11.995], [6.126, 1.238, 9.884], [7.331, 5.355, 7.189], [8.483, 6.703, 12.614], [8.602, 1.874, 5.6], [3.912, 3.682, 10.138], [1.222, 7.476, 7.864], [6.362, 3.542, 5.54], [3.753, 7.246, 6.965], [2.174, 0.802, 6.754], [4.433, 6.369, 11.472], [5.979, 4.816, 6.47], [10.334, 9.829, 8.349], [5.356, 10.391, 7.639], [4.13, 4.898, 9.067], [1.809, 9.721, 6.726], [2.799, 6.428, 11.589], [4.062, 3.578, 11.787], [3.577, 0.885, 5.934], [9.452, 0.547, 10.419], [1.774, 5.855, 14.075], [1.033, 10.695, 14.238], [8.545, 7.534, 8.32], [7.39, 6.612, 20.801], [4.572, 3.074, 15.848], [2.138, 7.732, 21.098], [2.259, 7.955, 18.965], [4.001, 0.547, 17.335], [9.14, 2.48, 21.099], [1.7, 10.359, 18.516], [7.388, 9.139, 20.609], [9.413, 8.728, 14.394], [3.888, 5.148, 22.198], [3.88, 3.891, 20.614], [5.639, 9.104, 22.56], [2.138, 2.483, 21.099], [0.86, 7.735, 16.812], [5.64, 7.73, 21.092], [3.888, 10.397, 22.195], [2.141, 6.298, 22.627], [2.367, 5.4, 18.837], [0.658, 2.724, 16.882], [0.385, 9.138, 20.611], [7.347, 8.942, 18.34], [5.647, 1.734, 17.137], [7.676, 3.938, 18.492], [5.642, 6.296, 22.621], [0.387, 3.889, 20.616], [7.598, 8.303, 16.435], [0.352, 1.382, 18.283], [5.64, 2.481, 21.097], [9.139, 3.853, 22.569], [2.136, 9.105, 22.567], [5.639, 1.045, 22.624], [2.14, 1.047, 22.625], [3.888, 1.366, 20.805], [7.388, 3.888, 20.613], [5.516, 8.431, 18.843], [0.481, 7.518, 14.836], [5.637, 4.77, 16.195], [2.567, 6.614, 17.296], [3.63, 9.478, 18.549], [6.594, 5.66, 14.703], [4.213, 9.154, 13.78], [0.388, 10.394, 22.196], [7.389, 10.393, 22.194], [9.14, 1.043, 22.626], [3.556, 8.578, 16.729], [7.065, 10.741, 17.518], [9.552, 6.249, 15.193], [0.717, 4.309, 18.434], [9.065, 8.001, 18.984], [7.39, 1.364, 20.807], [3.705, 10.156, 15.409], [7.927, 7.159, 14.727], [9.138, 9.102, 22.564], [0.328, 8.794, 18.415], [3.941, 5.737, 16.213], [7.39, 5.147, 22.194], [1.802, 2.61, 19.049], [9.138, 6.296, 22.623], [1.297, 5.183, 16.6], [0.39, 5.145, 22.2], [5.631, 0.55, 15.248], [5.638, 3.856, 22.565], [5.805, 2.545, 18.94], [0.39, 1.362, 20.806], [0.391, 6.611, 20.807], [2.138, 3.855, 22.571], [9.141, 7.73, 21.094], [3.88, 9.141, 20.611], [6.176, 5.242, 18.04], [3.888, 6.614, 20.806], [9.224, 2.406, 18.973], [7.116, 3.155, 16.664], [2.352, 1.157, 14.541], [1.664, 9.336, 14.84], [9.549, 8.25, 12.227], [1.107, 3.466, 11.531], [9.325, 4.986, 18.375], [8.162, 10.471, 15.368], [9.742, 10.247, 17.549], [1.846, 3.612, 15.124], [0.808, 7.676, 12.692], [5.988, 2.024, 14.122], [1.382, 8.202, 10.901], [6.896, 8.785, 13.809], [10.297, 3.542, 14.32], [6.736, 5.086, 12.959], [4.225, 4.822, 19.11]]}, "run_times": ["melt and quench of 2 cells with the learned potential PET-MAD, 64 runs (159 atoms): 2,558 to 6,768 s each on 4 vCPUs (AMD EPYC, Intel Xeon).", "r²SCAN relaxation, 128 runs (159 atoms): 116 to 1,027 s each on 16 vCPUs (AMD EPYC, Intel Xeon).", "HSE06 single point, 4 runs (159 atoms): 545 to 753 s each on 16 vCPUs (Intel Xeon)."]}